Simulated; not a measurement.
{"formula": "ScNbO4", "space_group": "Pnc2", "property": "point defect", "of": {"defect": "Tb on Sc's site"}, "method": {"name": "r²SCAN supercell at one k-point, searched from several starting structures in PBEsol, relaxed in VASP, given its energies by single points in our DFT code, corrected for its size, and set against HSE06's band edges, with the 4f electrons of Tb held in the core, as many as Tb³⁺ has", "program": "VASP 6.6.1 for the supercells' structures, with our DFT code for their energies, our DFT code for the band edges and the permittivity, and pydefect 0.10.1 for the correction", "known_error": "This sort of defect wasn't checked systematically, but donors' levels deeper than 0.1 eV were 0.4 eV from measured ones on average, and anion vacancies' 0.6 eV; any level at which the 4f shell of Tb gains or loses an electron is missing, and so is any charge that needs one; formation energies were 0.5 eV off for Schottky and Frenkel pairs, nearly all in halides, and a like calculation of neutral oxygen vacancies was 0.8 eV off. All those tests but the oxygen vacancies' had VASP's energies for the supercells, and not our DFT code's. The cells weren't relaxed again in our DFT code, which would usually change the energies only slightly."}, "notes": ["Charges from +2 to −2 were calculated, in a supercell of 96 atoms whose images lie 11.2 Å apart. There, at one mean-value k-point, away from Γ, VASP relaxed 17 defect structures with PBEsol, and then, with r²SCAN, the best at each charge that the defect held. A relaxation stops, often at its first step in the second functional, once it is predicted to gain under 4 meV more in the first or 8 meV in the second, and that gain is counted. One that runs out of steps may have up to 50 meV left. The size correction (after Kumagai and Oba) uses a static permittivity of 18 to 29 by axis.", "The competing phases have Tb only as trivalent, so a real phase with another valence could raise the defect's least cost.", "The 4f electrons of Tb are held in the core, so any band edge, level or trapping that they would bring is left out.", "O₂ is taken as no richer than at 1000 K and 1 bar, and all else is at 0 K.", "An electron that might trap itself beside it wasn't sought. This Tb has no valence electron left to give once the defect's charge is 0, so at +2 the further holes are on the host's atoms. Only the nearest neighbours are listed, so longer bonds may be left out. In such a compound of Nb, HSE06's gap may be too wide as well as too narrow, and the levels' depths err with it. The edges' error also passes into the formation energies of charged states, and of those with a shallow or localised carrier.", "The remaining notes are on the crystal's structure and ground state.", "In a wide-gap oxide of Ti, V, Nb, Ta, Mo or W, the gap in r²SCAN is typically 0 to 15% below the measured edge of absorption, by our tests."], "caution": "Some of these results are doubtful; see the notes after them.", "structure": {"cell": {"a": 5.104, "b": 4.813, "c": 5.705}, "sites": [["Sc", "2a", 0, 0, 0], ["Nb", "2b", 0.5, 0, 0.3667], ["O", "4c", 0.189, 0.2115, 0.2853], ["O", "4c", 0.337, 0.7397, 0.5658]], "relaxed_in": "r²SCAN", "starting_structure": "a calculated one from the Alexandria database"}, "values": {"host_band_gap_eV": 4.92, "stable_charges": [0], "further_charges_may_be_stable": true, "transition_levels": [], "formation_energy_with_fermi_level_at_valence_band_top_eV": {"0": 0.74}, "formation_energy_with_fermi_level_in_mid_gap_eV": 0.74, "growth_for_these_energies": {"favours_the_defect": "most", "chemical_potentials_from_elements_at_0_K_eV": {"Tb": -4.68, "Sc": -3.9}, "in_equilibrium_with": ["solid TbNbO₄ from the Materials Project"]}}, "ground_state": {"method": "r²SCAN", "program": "our DFT code", "energy_above_hull_meV_per_atom": 14, "magnetic_order": "none"}, "notes_on_the_results": {"notes": ["Aligned by the mean electrostatic potential, HSE06's valence-band top lies 0.71 eV below r²SCAN's, and its conduction-band bottom 0.43 eV above r²SCAN's, whose gap is 3.78 eV with the supercell's settings. Unless it is said below, a deep level stays put while those edges move, so its depth changes by that edge's shift.", "The formation energies and levels are from single points in our DFT code with r²SCAN, at the same k-point, on the structures that VASP relaxed: the perfect cell's and the defect's at charges of +2 and 0, and also as the trapped hole distorts it. The elements' energies are our DFT code's too, as the chemical potentials are. The structures, the spins, the orbitals that decide which states count and the relaxation that follows a capture are VASP's. So are r²SCAN's own gap and band edges above, and the energy by which the perfect crystal traps a carrier, which therefore compares only roughly with the energies here. Our DFT code holds the 4f electrons of Tb in the core too, with an f projector that was set by agreement with VASP.", "The charges' crossing (+2/0) lies 0.45 eV above the valence-band top.", "At a charge of 0, it has 6 O at 2.17 to 2.31 Å, where Sc had 6 O at 2.09 to 2.15 Å. At a charge of +2, it has 6 O at 2.10 to 2.45 Å, where Sc had 6 O at 2.09 to 2.15 Å, and lies 0.3 Å off the site, and one O atom has moved 1.1 Å off its site, and two O have formed a bond of 1.49 Å. At a charge of +1 the defect has the localised hole. 74% of its orbital is on one O. The O's bond to Nb, of 1.95 Å, lengthens by 0.20 Å, its bond to Sc, of 2.07 Å, lengthens by 0.10 Å, and its bond to Tb, of 2.31 Å, lengthens by 0.08 Å.", "The following capture's numbers are only for information, and aren't settled, since the energy of one of its two charges isn't. At a charge of +1 the defect can capture an electron from the conduction-band bottom, which frees 4.27 eV. The atoms then move, by 2.6 amu^½ Å in mass-weighted distance, and give 1.17 eV to phonons, so the emission peaks at 3.10 eV. Of that relaxation, 0.28 eV is the correction for the cell's size, mostly for the ions' polarisation beyond it. The motion and its forces are only those within the cell. By the forces that set off that motion, the phonons' mean energy is 54 meV, and so the Huang–Rhys factor is 22. That makes the band 0.59 eV wide at half its height in the cold, and 0.67 eV at 300 K. The two states' parabolas cross 2.0 eV up, which is the classical barrier to capture without light. Any error in HSE06's gap passes into these energies.", "A hole traps itself beside it by 0.63 eV, and in the perfect crystal by 0.66 eV, both by VASP, so the defect hardly binds it, and the energy and levels at a charge of +1 aren't counted. Whether a charge more positive than 0 is stable isn't known, since that turns on an energy that this method can't give.", "These numbers aren't settled, and are only for information. With the Fermi level at the valence-band top, the formation energy came out at −0.15 eV at a charge of +2 and 0.09 eV at +1. A localised carrier's energy is from an orbital of the distorted cell without it, and moves with its band edge from r²SCAN to HSE06. Counted from the valence-band top, the runs put the level (+2/+1) at 0.24 eV and the level (+1/0) at 0.65 eV.", "The remaining notes are on the crystal's structure and ground state.", "The crystal lies 14 meV per atom above another structure of this formula, one from the Materials Project in space group P2/c."]}, "run_times": {"this_property": ["Our DFT code, r²SCAN single point (12 atoms, 72 k-points): 8 s on 4 vCPUs (AMD EPYC).", "Our DFT code, HSE06 single point with band energies (12 atoms, 36 k-points, bands at 2 k-points): 35 s on 16 vCPUs (AMD EPYC).", "Our DFT code, r²SCAN single point with band energies (12 atoms, 128 k-points, bands at 4 k-points): 10 s on 4 vCPUs (AMD EPYC).", "Our DFT code, r²SCAN DFPT Γ-point phonons, permittivity and Born charges with their ground state (12 atoms, 72 k-points, further k-points of its own for the field's response): 21 s on 16 vCPUs (AMD EPYC).", "pydefect, finite-size charge corrections, 20 runs: 2 to 7 s each on 4 vCPUs (AMD EPYC), summing to 61 s.", "Our DFT code, r²SCAN single point, 3 runs (96 atoms, 1 k-point): from 19 s (charged cell) to 21 s on 16 vCPUs (Intel Xeon), summing to 61 s.", "Our DFT code, r²SCAN single point (96 atoms, 1 k-point): 27 s on 4 vCPUs (Intel Xeon).", "Our DFT code, r²SCAN single point with band energies (12 atoms, 128 k-points, bands at 18 k-points): 29 s on 4 vCPUs (Intel Xeon).", "Its runs, timed or not, include those on the perfect crystal, and any on an element, but not those behind its hull of competing phases."]}}